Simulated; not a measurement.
{"material": "amorphous Zr₀.₉Al₀.₁O₁.₉₅ on Si", "family": "amorphous insulators on silicon, germanium and other cubic channels", "design": {"channel": "Si", "host": "Zr", "guest": "Al", "share": 0.1, "nitrogen": 0}, "what": "one periodic stack of amorphous Zr₀.₉Al₀.₁O₁.₉₅ and Si(001), with two interfaces", "formula": "Al4Zr34O90Si88", "method": "A stack is periodic, with two abrupt interfaces on Si(001), and has no native oxide, interlayer, hydrogen or fixed charge. The insulator has just enough extra anions to take the electrons of the faces' cut bonds. The insulator was melted and quenched between the faces by the learned potential PET-MAD, with every mass set to 25 u, under restraints that keep the channel whole, its back bonds free of anions, the anions apart and the film unpolarised. Then r²SCAN relaxed it for up to about eight steps at one k-point, with the channel's inner planes held, and lined up the two sides by the potentials at their atoms. The insulator's edges are medians over 6 cells of the glass alone, which PET-MAD quenched and r²SCAN relaxed. They are from PBE0 with 1/ε∞ of exact exchange, in one snapshot of PET-MAD's zero-point and 300 K vibrations. The channel's edges are HSE06's at r²SCAN's lattice, with the valence edge raised as spin–orbit coupling raises r²SCAN's. The code is our DFT code, but for the channel's lattice and spin–orbit shift and the glass's ε∞, which are VASP's.", "check_against_measurements": {"summary": "This method failed its check, against internal photoemission from one group on 12 channels and photoemission from seven groups on silicon. Between channels, a change in the insulator's conduction edge over the channel's valence edge was 0.68 eV off (root mean square), where 0.5 was allowed and predicting no change gives 0.70. A change of insulator was 0.69 eV off for electrons, against 0.64, and 0.87 for holes, against 0.92. Without silica, both were about twice as far off as predicting no change. Against internal photoemission, the conduction edges of insulators other than silica lay 0.5 eV too low on silicon, on average, and 0.5 eV too high on germanium. Barriers for holes were 0.7 eV too high on average, and Al₂O₃'s and HfO₂'s on silicon 0.9 to 2.3 eV too high. Nine of the alloy channels weren't compared, SiGe among them. The channel's gap, which the barrier for electrons subtracts, is unchecked, as are the density, the permittivity and the bonds.", "properties": {}}, "caveats": ["The potential feels no long-range field, and it sets where the ions near the interface end up, and so the interface's dipole. Melting eight pairs again in r²SCAN moved their mean barriers by up to 0.7 eV, and the standard errors leave that out.", "A stack has a gap if r²SCAN gives it over 0.3 eV at its one k-point. The others are averaged in, and the mean is unsound if they are the majority.", "By our own rule, a cell is partly crystallised if its cations' strongest Bragg peak is over half a perfect crystal's. Glassy ones have 0.15 to 0.4 of it, and some lie between.", "The hybrid's gaps of these glasses can miss those of real films by about 2 eV either way. Silica's is 9.9 eV against a measured 8.9 (Afanas'ev and Stesmans, 2000)."], "why_null": "On silicon, melts by this potential put the conduction edges of Al₂O₃, AlN and ZrO₂ 0.9 to 1.7 eV below those from internal photoemission, so such melts' barriers are left null where the cations are mostly Al or mostly Zr.", "against_photoemission": "This very pair wasn't compared. In the check's ZrO₂ on Si, the insulator's conduction edge over the channel's valence edge is 0.57 eV below the median of 3 series of measurements (whose values span 1.0 eV), and the barrier for holes is 0.30 eV above the median of 3 series of measurements (whose values span 0.6 eV). This design may miss by another amount.", "this_stack": {"electron_barrier_ev": null, "hole_barrier_ev": null, "r2scan_gap_at_one_k_point_ev": 1.062}, "mean_of_all_stacks": {"electron_barrier_ev": null, "hole_barrier_ev": null, "percent_with_a_gap": 100.0}, "partly_crystallised": false, "strongest_bragg_peak_of_the_cations": 0.256, "mean_atom_of_the_channel_faces": {"bonds_to_insulator_anions": 2.0, "bonds_to_insulator_cations": 0.0, "bonds_along_the_face": 0.0, "share_with_under_four_bonds": 0.0}, "largest_force_left_ev_angstrom": 0.225, "quench_ps": 13.8, "structure_from_learned_potential": {"lattice_angstrom": [[10.88, 0.0, 0.0], [0.0, 10.88, 0.0], [0.0, 0.0, 30.365]], "sites_fractional": [["Si", 0.0038, 0.0207, 0.4517], ["Si", 0.2251, 0.2187, 0.4535], ["Si", 0.0288, 0.5345, 0.4558], ["Si", 0.2358, 0.734, 0.4425], ["Si", 0.5089, 0.0278, 0.4538], ["Si", 0.7241, 0.2286, 0.4464], ["Si", 0.5244, 0.515, 0.4486], ["Si", 0.7127, 0.7396, 0.4575], ["Si", 0.123, 0.3755, 0.4099], ["Si", 0.3717, 0.1279, 0.4053], ["Si", 0.1172, 0.8795, 0.4048], ["Si", 0.3735, 0.6141, 0.4024], ["Si", 0.6269, 0.3767, 0.402], ["Si", 0.8695, 0.1232, 0.4032], ["Si", 0.6137, 0.8771, 0.4081], ["Si", 0.8693, 0.6319, 0.412], ["Si", 0.9977, 0.253, 0.3607], ["Si", 0.2485, 1.0, 0.3596], ["Si", 0.995, 0.7492, 0.361], ["Si", 0.2467, 0.4917, 0.3592], ["Si", 0.4971, 0.252, 0.359], ["Si", 0.7457, 0.9941, 0.36], ["Si", 0.4966, 0.7498, 0.3598], ["Si", 0.7563, 0.5033, 0.3605], ["Si", 0.125, 0.125, 0.3135], ["Si", 0.375, 0.375, 0.3135], ["Si", 0.125, 0.625, 0.3135], ["Si", 0.375, 0.875, 0.3135], ["Si", 0.625, 0.125, 0.3135], ["Si", 0.875, 0.375, 0.3135], ["Si", 0.625, 0.625, 0.3135], ["Si", 0.875, 0.875, 0.3135], ["Si", 0.0, 0.0, 0.2687], ["Si", 0.25, 0.25, 0.2687], ["Si", 0.0, 0.5, 0.2687], ["Si", 0.25, 0.75, 0.2687], ["Si", 0.5, 0.0, 0.2687], ["Si", 0.75, 0.25, 0.2687], ["Si", 0.5, 0.5, 0.2687], ["Si", 0.75, 0.75, 0.2687], ["Si", 0.125, 0.375, 0.2239], ["Si", 0.375, 0.125, 0.2239], ["Si", 0.125, 0.875, 0.2239], ["Si", 0.375, 0.625, 0.2239], ["Si", 0.625, 0.375, 0.2239], ["Si", 0.875, 0.125, 0.2239], ["Si", 0.625, 0.875, 0.2239], ["Si", 0.875, 0.625, 0.2239], ["Si", 0.0, 0.25, 0.1791], ["Si", 0.25, 0.0, 0.1791], ["Si", 0.0, 0.75, 0.1791], ["Si", 0.25, 0.5, 0.1791], ["Si", 0.5, 0.25, 0.1791], ["Si", 0.75, 0.0, 0.1791], ["Si", 0.5, 0.75, 0.1791], ["Si", 0.75, 0.5, 0.1791], ["Si", 0.125, 0.125, 0.1344], ["Si", 0.375, 0.375, 0.1344], ["Si", 0.125, 0.625, 0.1344], ["Si", 0.375, 0.875, 0.1344], ["Si", 0.625, 0.125, 0.1344], ["Si", 0.875, 0.375, 0.1344], ["Si", 0.625, 0.625, 0.1344], ["Si", 0.875, 0.875, 0.1344], ["Si", 0.9942, 0.0106, 0.0909], ["Si", 0.2511, 0.248, 0.0863], ["Si", 0.9975, 0.5012, 0.0879], ["Si", 0.2466, 0.7543, 0.0907], ["Si", 0.4986, 0.0033, 0.0856], ["Si", 0.7493, 0.2524, 0.0879], ["Si", 0.4992, 0.501, 0.0936], ["Si", 0.7449, 0.7562, 0.0886], ["Si", 0.1239, 0.378, 0.0419], ["Si", 0.3766, 0.1249, 0.0362], ["Si", 0.1215, 0.8865, 0.0492], ["Si", 0.3812, 0.6297, 0.051], ["Si", 0.6192, 0.3838, 0.0472], ["Si", 0.879, 0.1345, 0.0413], ["Si", 0.6257, 0.8823, 0.0393], ["Si", 0.872, 0.6318, 0.0445], ["Si", 0.021, 0.2415, 0.992], ["Si", 0.2189, 0.0118, 0.996], ["Si", 0.9869, 0.7771, 0.0047], ["Si", 0.279, 0.4903, 0.0068], ["Si", 0.4871, 0.285, 0.9965], ["Si", 0.7831, 0.9857, 0.9963], ["Si", 0.5047, 0.735, 0.0001], ["Si", 0.7169, 0.5341, 0.0035], ["Zr", 0.4934, 0.9496, 0.7044], ["O", 0.592, 0.8057, 0.6953], ["O", 0.2193, 0.2908, 0.661], ["O", 0.8349, 0.0646, 0.735], ["O", 0.188, 0.9265, 0.6598], ["O", 0.9677, 0.001, 0.8875], ["O", 0.2923, 0.4479, 0.5526], ["O", 0.6453, 0.0709, 0.6759], ["O", 0.1312, 0.7561, 0.8779], ["O", 0.3184, 0.6239, 0.8839], ["O", 0.8714, 0.691, 0.669], ["O", 0.9355, 0.9967, 0.4989], ["Zr", 0.2646, 0.1006, 0.6324], ["O", 0.5885, 0.5019, 0.8043], ["O", 0.5839, 0.279, 0.6448], ["Zr", 0.9792, 0.165, 0.7805], ["Zr", 0.5252, 0.946, 0.8307], ["Al", 0.7121, 0.0935, 0.7696], ["O", 0.4316, 0.001, 0.6431], ["Zr", 0.2356, 0.7453, 0.9333], ["O", 0.4364, 0.9975, 0.4992], ["O", 0.2577, 0.2494, 0.9016], ["O", 0.3381, 0.6146, 0.792], ["O", 0.4223, 0.4124, 0.7071], ["O", 0.1482, 0.7551, 0.7951], ["Al", 0.69, 0.2524, 0.6888], ["O", 0.9783, 0.9186, 0.6941], ["Zr", 0.3078, 0.4343, 0.9078], ["O", 0.911, 0.3261, 0.7588], ["O", 0.502, 0.4761, 0.8921], ["O", 0.7666, 0.8765, 0.6345], ["O", 0.83, 0.5964, 0.7632], ["Zr", 0.1577, 0.9885, 0.721], ["Zr", 0.3272, 0.8767, 0.5345], ["O", 0.5873, 0.987, 0.7683], ["O", 0.4826, 0.432, 0.4903], ["Zr", 0.7802, 0.6414, 0.8231], ["O", 0.0106, 0.2219, 0.5415], ["O", 0.9688, 0.4546, 0.6736], ["O", 0.1732, 0.2183, 0.7826], ["Zr", 0.0501, 0.0304, 0.5545], ["O", 0.9973, 0.2756, 0.9399], ["O", 0.0684, 0.1195, 0.6204], ["O", 0.4412, 0.1014, 0.8405], ["Zr", 0.8624, 0.5578, 0.6171], ["O", 0.6595, 0.973, 0.8716], ["O", 0.8835, 0.8748, 0.9868], ["Zr", 0.5362, 0.4592, 0.6525], ["O", 0.1273, 0.8723, 0.5198], ["O", 0.1215, 0.126, 0.9809], ["O", 0.6208, 0.9714, 0.5722], ["Zr", 0.4736, 0.6141, 0.84], ["O", 0.6638, 0.4184, 0.7026], ["Al", 0.3054, 0.774, 0.7823], ["O", 0.7908, 0.2875, 0.4894], ["O", 0.1217, 0.1122, 0.4651], ["Zr", 0.0201, 0.2701, 0.6549], ["O", 0.1227, 0.653, 0.4676], ["Zr", 0.8085, 0.2432, 0.5522], ["Zr", 0.1236, 0.3688, 0.5413], ["Zr", 0.5466, 0.3843, 0.7567], ["O", 0.1561, 0.4439, 0.7255], ["O", 0.9947, 0.8681, 0.5884], ["O", 0.2226, 0.9467, 0.947], ["O", 0.6165, 0.6244, 0.4668], ["Zr", 0.2989, 0.2146, 0.8328], ["O", 0.3922, 0.1975, 0.5927], ["Zr", 0.776, 0.889, 0.564], ["O", 0.6678, 0.6012, 0.6389], ["O", 0.8114, 0.1126, 0.8153], ["O", 0.3963, 0.8142, 0.8292], ["O", 0.6113, 0.6328, 0.9863], ["Zr", 0.3819, 0.6044, 0.5763], ["O", 0.8948, 0.7802, 0.8336], ["Zr", 0.5579, 0.1104, 0.6089], ["O", 0.0205, 0.4997, 0.8149], ["Zr", 0.9662, 0.4877, 0.7441], ["O", 0.1375, 0.6715, 0.6902], ["O", 0.7633, 0.4636, 0.9594], ["O", 0.2527, 0.5596, 0.96], ["O", 0.8472, 0.0667, 0.5787], ["O", 0.2235, 0.6965, 0.5632], ["O", 0.3336, 0.8827, 0.7406], ["Zr", 0.8389, 0.0248, 0.6708], ["O", 0.0565, 0.9875, 0.7806], ["Al", 0.7143, 0.7429, 0.664], ["O", 0.0174, 0.2325, 0.851], ["O", 0.2366, 0.0166, 0.5718], ["Zr", 0.4452, 0.3258, 0.5427], ["O", 0.3698, 0.3809, 0.9834], ["O", 0.0187, 0.4985, 0.5098], ["O", 0.3524, 0.5611, 0.64], ["Zr", 0.1752, 0.5909, 0.8352], ["O", 0.8582, 0.6833, 0.5684], ["O", 0.6479, 0.2274, 0.7469], ["Zr", 0.0458, 0.8782, 0.8368], ["O", 0.8341, 0.387, 0.5902], ["O", 0.8375, 0.2162, 0.6641], ["Zr", 0.9623, 0.3942, 0.8748], ["Zr", 0.0408, 0.7867, 0.6534], ["O", 0.2939, 0.4167, 0.8419], ["O", 0.4114, 0.7718, 0.961], ["Zr", 0.05, 0.7195, 0.5461], ["Zr", 0.1699, 0.515, 0.6587], ["O", 0.2659, 0.2658, 0.5032], ["O", 0.512, 0.4589, 0.5839], ["O", 0.7479, 0.8097, 0.5026], ["O", 0.6183, 0.1303, 0.464], ["O", 0.6152, 0.2307, 0.5571], ["O", 0.7782, 0.2695, 0.8878], ["O", 0.113, 0.4832, 0.8937], ["O", 0.0628, 0.1597, 0.7118], ["O", 0.3047, 0.1057, 0.706], ["O", 0.0797, 0.7278, 0.9676], ["O", 0.7576, 0.0543, 0.9507], ["Zr", 0.1121, 0.1196, 0.9042], ["Zr", 0.267, 0.2886, 0.728], ["O", 0.0489, 0.6242, 0.6122], ["O", 0.3311, 0.7775, 0.4796], ["O", 0.0928, 0.3919, 0.6047], ["O", 0.6199, 0.728, 0.8375], ["O", 0.1931, 0.0487, 0.854], ["Zr", 0.7957, 0.0815, 0.8853], ["Zr", 0.6643, 0.3945, 0.9109], ["O", 0.4029, 0.2797, 0.7775], ["O", 0.5628, 0.2797, 0.9505], ["O", 0.8027, 0.505, 0.8693], ["O", 0.4491, 0.7692, 0.5657]]}, "structure_after_r2scan": {"lattice_angstrom": [[10.88, 0.0, 0.0], [0.0, 10.88, 0.0], [0.0, 0.0, 30.365]], "sites_fractional": [["Si", 0.0076, 0.0174, 0.4505], ["Si", 0.2276, 0.2172, 0.4506], ["Si", 0.0334, 0.5273, 0.4547], ["Si", 0.2364, 0.7304, 0.4399], ["Si", 0.5109, 0.0244, 0.4511], ["Si", 0.7272, 0.2236, 0.4442], ["Si", 0.525, 0.5112, 0.4479], ["Si", 0.7159, 0.7337, 0.4548], ["Si", 0.1248, 0.373, 0.4083], ["Si", 0.3736, 0.1254, 0.4038], ["Si", 0.1179, 0.8771, 0.4041], ["Si", 0.3748, 0.6101, 0.4014], ["Si", 0.6287, 0.3746, 0.4019], ["Si", 0.8712, 0.118, 0.4021], ["Si", 0.6158, 0.873, 0.4072], ["Si", 0.8719, 0.6262, 0.4118], ["Si", 0.9974, 0.2506, 0.3599], ["Si", 0.2479, 0.9988, 0.3588], ["Si", 0.9951, 0.7472, 0.3605], ["Si", 0.2469, 0.491, 0.358], ["Si", 0.498, 0.2516, 0.3584], ["Si", 0.7448, 0.992, 0.359], ["Si", 0.4964, 0.7481, 0.3592], ["Si", 0.756, 0.5022, 0.3599], ["Si", 0.125, 0.125, 0.3135], ["Si", 0.375, 0.375, 0.3135], ["Si", 0.125, 0.625, 0.3135], ["Si", 0.375, 0.875, 0.3135], ["Si", 0.625, 0.125, 0.3135], ["Si", 0.875, 0.375, 0.3135], ["Si", 0.625, 0.625, 0.3135], ["Si", 0.875, 0.875, 0.3135], ["Si", 0.0, 0.0, 0.2687], ["Si", 0.25, 0.25, 0.2687], ["Si", 0.0, 0.5, 0.2687], ["Si", 0.25, 0.75, 0.2687], ["Si", 0.5, 0.0, 0.2687], ["Si", 0.75, 0.25, 0.2687], ["Si", 0.5, 0.5, 0.2687], ["Si", 0.75, 0.75, 0.2687], ["Si", 0.125, 0.375, 0.2239], ["Si", 0.375, 0.125, 0.2239], ["Si", 0.125, 0.875, 0.2239], ["Si", 0.375, 0.625, 0.2239], ["Si", 0.625, 0.375, 0.2239], ["Si", 0.875, 0.125, 0.2239], ["Si", 0.625, 0.875, 0.2239], ["Si", 0.875, 0.625, 0.2239], ["Si", 0.0, 0.25, 0.1791], ["Si", 0.25, 0.0, 0.1791], ["Si", 0.0, 0.75, 0.1791], ["Si", 0.25, 0.5, 0.1791], ["Si", 0.5, 0.25, 0.1791], ["Si", 0.75, 0.0, 0.1791], ["Si", 0.5, 0.75, 0.1791], ["Si", 0.75, 0.5, 0.1791], ["Si", 0.125, 0.125, 0.1344], ["Si", 0.375, 0.375, 0.1344], ["Si", 0.125, 0.625, 0.1344], ["Si", 0.375, 0.875, 0.1344], ["Si", 0.625, 0.125, 0.1344], ["Si", 0.875, 0.375, 0.1344], ["Si", 0.625, 0.625, 0.1344], ["Si", 0.875, 0.875, 0.1344], ["Si", 0.9982, 0.0063, 0.09], ["Si", 0.2535, 0.2453, 0.0868], ["Si", 0.9989, 0.4995, 0.0878], ["Si", 0.2499, 0.7504, 0.0906], ["Si", 0.5028, 0.9995, 0.0856], ["Si", 0.7513, 0.2497, 0.0877], ["Si", 0.5005, 0.4993, 0.093], ["Si", 0.7479, 0.7534, 0.0875], ["Si", 0.1266, 0.3746, 0.0423], ["Si", 0.3803, 0.1216, 0.0369], ["Si", 0.1253, 0.8787, 0.0481], ["Si", 0.3812, 0.6257, 0.0493], ["Si", 0.6222, 0.3816, 0.0468], ["Si", 0.8781, 0.1276, 0.0406], ["Si", 0.6279, 0.8781, 0.0375], ["Si", 0.8756, 0.6282, 0.0428], ["Si", 0.0267, 0.2313, 0.9955], ["Si", 0.2258, 0.0058, 0.9969], ["Si", 0.9921, 0.7725, 0.0023], ["Si", 0.2799, 0.4844, 0.0051], ["Si", 0.4893, 0.2812, 0.9976], ["Si", 0.7868, 0.979, 0.9935], ["Si", 0.5073, 0.7284, 0.999], ["Si", 0.7192, 0.53, 0.0023], ["Zr", 0.5114, 0.9381, 0.7033], ["O", 0.6097, 0.7944, 0.6935], ["O", 0.2503, 0.2372, 0.6538], ["O", 0.8564, 0.0756, 0.7288], ["O", 0.1958, 0.8965, 0.6622], ["O", 0.9848, 0.9963, 0.8856], ["O", 0.3027, 0.4309, 0.5544], ["O", 0.6714, 0.0613, 0.6692], ["O", 0.1524, 0.7509, 0.8724], ["O", 0.3329, 0.6135, 0.8835], ["O", 0.8801, 0.6669, 0.6743], ["O", 0.9425, 0.9939, 0.4987], ["Zr", 0.273, 0.0668, 0.6327], ["O", 0.5807, 0.4739, 0.8023], ["O", 0.5944, 0.2667, 0.6411], ["Zr", 0.9901, 0.1754, 0.7755], ["Zr", 0.5374, 0.9499, 0.8274], ["Al", 0.7325, 0.0867, 0.7641], ["O", 0.4466, 0.9886, 0.6427], ["Zr", 0.2418, 0.7335, 0.9307], ["O", 0.4407, 0.9915, 0.4969], ["O", 0.2597, 0.2446, 0.8999], ["O", 0.3461, 0.6056, 0.7912], ["O", 0.428, 0.3942, 0.7017], ["O", 0.1763, 0.7826, 0.7885], ["Al", 0.707, 0.2414, 0.6835], ["O", 0.9879, 0.906, 0.696], ["Zr", 0.3147, 0.4284, 0.9061], ["O", 0.9397, 0.3311, 0.7452], ["O", 0.5096, 0.4585, 0.8926], ["O", 0.7992, 0.8573, 0.6344], ["O", 0.8211, 0.5794, 0.7614], ["Zr", 0.1686, 0.9597, 0.7246], ["Zr", 0.3351, 0.8677, 0.5313], ["O", 0.6071, 0.9812, 0.7654], ["O", 0.4833, 0.4311, 0.4906], ["Zr", 0.8092, 0.626, 0.8234], ["O", 0.0224, 0.2101, 0.5427], ["O", 0.9571, 0.4451, 0.6632], ["O", 0.1819, 0.2274, 0.7811], ["Zr", 0.0542, 0.0191, 0.5559], ["O", 0.0038, 0.2676, 0.943], ["O", 0.06, 0.0951, 0.6252], ["O", 0.453, 0.102, 0.839], ["Zr", 0.8638, 0.5426, 0.6131], ["O", 0.6785, 0.9581, 0.8651], ["O", 0.8886, 0.8696, 0.9844], ["Zr", 0.546, 0.4465, 0.6494], ["O", 0.1331, 0.8637, 0.5181], ["O", 0.1283, 0.1198, 0.983], ["O", 0.6305, 0.9465, 0.5731], ["Zr", 0.4886, 0.5942, 0.8401], ["O", 0.6727, 0.4092, 0.698], ["Al", 0.334, 0.7646, 0.7807], ["O", 0.801, 0.2762, 0.4869], ["O", 0.1238, 0.1114, 0.4618], ["Zr", 0.042, 0.267, 0.66], ["O", 0.125, 0.6484, 0.4656], ["Zr", 0.8204, 0.2313, 0.5492], ["Zr", 0.1352, 0.3569, 0.541], ["Zr", 0.5538, 0.3673, 0.7518], ["O", 0.1542, 0.397, 0.7013], ["O", 0.0102, 0.8548, 0.5887], ["O", 0.2298, 0.9497, 0.9455], ["O", 0.6169, 0.6218, 0.4652], ["Zr", 0.3072, 0.2149, 0.8296], ["O", 0.4071, 0.1727, 0.586], ["Zr", 0.787, 0.8714, 0.5619], ["O", 0.6814, 0.5938, 0.6344], ["O", 0.8221, 0.1137, 0.8114], ["O", 0.4319, 0.7996, 0.8256], ["O", 0.6134, 0.6268, 0.9837], ["Zr", 0.3996, 0.5925, 0.5705], ["O", 0.9177, 0.7725, 0.8294], ["Zr", 0.5714, 0.0961, 0.6056], ["O", 0.0553, 0.5324, 0.7904], ["Zr", 0.9646, 0.5094, 0.7299], ["O", 0.122, 0.643, 0.6915], ["O", 0.7673, 0.4579, 0.958], ["O", 0.2453, 0.5478, 0.9575], ["O", 0.8528, 0.0517, 0.5783], ["O", 0.2367, 0.6797, 0.5593], ["O", 0.3671, 0.8587, 0.7366], ["Zr", 0.8672, 0.0231, 0.6634], ["O", 0.0601, 0.9952, 0.7806], ["Al", 0.7308, 0.73, 0.664], ["O", 0.0214, 0.2313, 0.8486], ["O", 0.2398, 0.0027, 0.5709], ["Zr", 0.4554, 0.3086, 0.5414], ["O", 0.3746, 0.3778, 0.9816], ["O", 0.0314, 0.4869, 0.5084], ["O", 0.3661, 0.5589, 0.6353], ["Zr", 0.1851, 0.5854, 0.8294], ["O", 0.87, 0.6778, 0.565], ["O", 0.659, 0.215, 0.7408], ["Zr", 0.0634, 0.8788, 0.8332], ["O", 0.8374, 0.3875, 0.5802], ["O", 0.8547, 0.2156, 0.6577], ["Zr", 0.9685, 0.3672, 0.8853], ["Zr", 0.0359, 0.774, 0.6538], ["O", 0.3136, 0.4078, 0.8398], ["O", 0.4129, 0.7645, 0.9595], ["Zr", 0.0622, 0.7093, 0.5443], ["Zr", 0.1839, 0.5141, 0.6495], ["O", 0.2711, 0.2607, 0.5005], ["O", 0.5245, 0.4439, 0.5815], ["O", 0.755, 0.8039, 0.4996], ["O", 0.618, 0.1292, 0.4618], ["O", 0.629, 0.2142, 0.5541], ["O", 0.7842, 0.2532, 0.8897], ["O", 0.1195, 0.4756, 0.8834], ["O", 0.0915, 0.1419, 0.7121], ["O", 0.3193, 0.0738, 0.7104], ["O", 0.0814, 0.727, 0.9631], ["O", 0.7649, 0.0422, 0.9463], ["Zr", 0.1364, 0.099, 0.9059], ["Zr", 0.28, 0.2584, 0.7218], ["O", 0.057, 0.616, 0.6091], ["O", 0.3348, 0.7729, 0.4762], ["O", 0.1114, 0.3745, 0.6063], ["O", 0.6465, 0.6862, 0.8424], ["O", 0.2099, 0.0403, 0.8527], ["Zr", 0.8112, 0.0695, 0.8815], ["Zr", 0.6676, 0.3766, 0.9124], ["O", 0.4124, 0.2602, 0.7725], ["O", 0.5673, 0.2667, 0.952], ["O", 0.8311, 0.4832, 0.8667], ["O", 0.4605, 0.7585, 0.5595]]}, "definitions": "The barrier for holes is the channel's valence edge less the insulator's, and that for electrons is the insulator's conduction edge less the channel's. By our own rule, the glass's valence edge passes over one filled level for every 20 anions, which in oxides usually puts it 0.2 to 0.7 eV under the highest, and with nitrogen can put it further. Its conduction edge passes over up to as many empty levels that are spread over fewer than ten atoms.", "run_times": ["r²SCAN and HSE06 on the channel's crystal in our DFT code (8 atoms): 26 s on 16 vCPUs (Intel Xeon).", "melt, quench and vibrations of the glass with PET-MAD, 6 runs (103 atoms): 2,084 to 2,220 s each on 4 vCPUs (AMD EPYC).", "r²SCAN relaxation of the glass in our DFT code, 6 runs (103 atoms): 127 to 911 s each on 16 vCPUs (AMD EPYC, Intel Xeon).", "levels of the glass in our DFT code, once with HSE06 and twice with dielectric-dependent PBE0, 6 runs (103 atoms): 203 to 425 s each on 16 vCPUs (AMD EPYC, Intel Xeon).", "melt and quench of the insulator on the channel with PET-MAD, 10 runs (216 atoms): 634 to 1,511 s each on 16 vCPUs (AMD EPYC, Intel Xeon).", "r²SCAN relaxation of the stack in our DFT code, 10 runs (216 atoms): 93 to 169 s each on 16 vCPUs (AMD EPYC, Intel Xeon)."]}